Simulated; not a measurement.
{"formula": "LaNiIn2", "space_group": "Cmcm", "property": "plasma frequency and Fermi velocity", "method": {"name": "r²SCAN", "program": "The DFT code and BoltzTraP2 26.3.1", "known_error": "In our tests on 28 metals, its plasma frequencies missed the measured ones by 13% in the median and were mostly too high, most of all in the magnets Fe and FeSn, at 1.7 and 2.6 times the measured."}, "notes": ["BoltzTraP2 interpolated the bands from 505 irreducible k-points. The sums over the Fermi surface are at 300 K, without spin–orbit coupling. The plasma frequency is Drude's, unscreened. All electrons are taken to have one mean free path λ, which isn't calculated. Correlations that make electrons heavier are left out."], "caution": "The crystal's structure or ground state is in some doubt; see the notes after the results.", "structure": {"cell": {"a": 4.393, "b": 11.062, "c": 7.474}, "sites": [["La", "4c", 0, 0.0605, 0.25], ["Ni", "4c", 0, 0.7834, 0.25], ["In", "8f", 0, 0.3457, 0.0525]], "relaxed_in": "r²SCAN", "starting_structure": "a calculated one from the Open Quantum Materials Database"}, "values": {"plasma_frequency_eV": 3.34, "rms_fermi_velocity_1e5_m_per_s": 3.92, "resistivity_times_mean_free_path_1e-16_ohm_m2": 18.9, "lowest_plasma_frequency_eV": 3.13, "highest_plasma_frequency_eV": 3.7, "resistivity_times_mean_free_path_along_best_axis_1e-16_ohm_m2": 14.8, "resistivity_times_mean_free_path_along_worst_axis_1e-16_ohm_m2": 22.6}, "ground_state": {"method": "r²SCAN", "program": "dft", "energy_above_hull_meV_per_atom": 16, "magnetic_order": "none"}, "notes_on_the_results": {"notes": ["The plasma frequency is 3.70 eV along a, 3.15 along b and 3.13 along c, with a root mean square of 3.34. On their own k-mesh, these sums have 0.63 states per eV and atom at the Fermi level.", "The resistivity times λ is 14.8 × 10⁻¹⁶ Ω m² along a, 21.2 along c and 22.6 along b, with a harmonic mean of 18.9.", "The remaining notes are on the crystal's structure and ground state.", "Another structure of this formula, one built by analogy with a form of CeNiIn₂, in space group Cmcm too but with its atoms arranged differently, lies 7 meV per atom below the crystal."]}, "run_times": {"this_property": ["r²SCAN single point with band energies (8 atoms, 240 k-points, bands at 90 k-points): 24 s on 4 vCPUs (AMD EPYC).", "r²SCAN single point with band energies, 4 runs (8 atoms, 240 k-points): from 13 s to 18 s (both of those: bands at 320 k-points) on 16 vCPUs (AMD EPYC), summing to 58 s.", "BoltzTraP2, band interpolation and Boltzmann transport, 3 runs (8 atoms, 6 bands): from 3 s (90 irreducible k-points) to 5 s (505 irreducible k-points) on 4 vCPUs (AMD EPYC), summing to 12 s.", "Together these used 18 vCPU-minutes."]}}